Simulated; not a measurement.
{"formula": "Sr3Au3Zn8", "space_group": "C2/m", "property": "orbital make-up of the electronic states", "method": {"name": "r²SCAN, with Löwdin's projections of the states", "program": "our DFT code", "known_error": "In our tests on 61 crystals, our DFT code and VASP agreed within 0.05 eV on a centre and 1 point on a share nine times in ten, but another choice of orbitals often changes a share by 10 to 60% of itself, and typically moves a centre by 0.1 eV, or by 0.3 for an early metal's d and 0.7 for a metal's p."}, "notes": ["Our DFT code projects the states on free atoms' orbitals, made orthogonal by Löwdin's method, and our own script averages over energy, so counts and shares are approximate.", "A shell's centre is the mean energy of the middle 80% of its filled states, over all its element's atoms, and its marks are the means around their 10% and 90% points. Its count includes its share of the bonds, so a formally empty shell has one too.", "In our tests against measurement (in arXiv:1505.05245 and arXiv:2007.11150), r²SCAN put the d states of Zn and Cd 1.6 to 3.2 eV too high.", "Energies are from the Fermi level, and states are counted down to −12 eV, or −17 for Zn 3d. A shell may have gaps between its marks, so its centre is a mean and needn't be a level. Weight in a distant band can pull a mark far out, and the centre too.", "Densities of states are of both spins, and are converged to about 5%, except beside narrow peaks and in dips. Those at the Fermi level are averaged over about 0.1 eV, so beside a steep edge they take in its tail.", "The empty d shell of Sr is projected on for the shares, and not for the counts.", "The d shell of Sr is wide enough to take in part of the neighbours' states, so its weight at the Fermi level can be too high.", "These states are calculated without spin–orbit coupling, which would split Au 5d."], "caution": "Some of these results are doubtful; see the notes after them.", "values": {"filled_shells": {"Au 5d": {"electrons_per_atom": 9.8, "centre_eV": -4.78, "lower_mark_eV": -6.0, "upper_mark_eV": -4.1}, "Zn 3d": {"electrons_per_atom": 10.0, "centre_eV": -7.46, "lower_mark_eV": -7.8, "upper_mark_eV": -7.0}}, "states_at_the_fermi_level_per_eV_per_atom": 0.41, "mean_states_per_eV_per_atom_in_ranges_from_the_fermi_level": {"−1.5 to 0 eV": 0.36, "−0.3 to 0 eV": 0.47, "0 to 0.3 eV": 0.37, "0 to 1.5 eV": 0.38}, "shares_at_the_fermi_level_percent": {"Sr 4d": 36, "Au 5d": 3, "Zn 3d": 1, "the rest": 61}, "states_at_the_fermi_level_per_eV_per_atom_of_its_element": {"Sr 4d": 0.68, "Au 5d": 0.052, "Zn 3d": 0.006}}, "structure": {"cell": {"a": 16.424, "b": 4.446, "c": 9.443, "beta": 125.09}, "sites": [["Sr", "2a", 0, 0, 0], ["Sr", "4i", 0.2978, 0, 0.2935], ["Au", "2c", 0, 0, 0.5], ["Au", "4i", 0.3448, 0, 0.9827], ["Zn", "4i", 0.1294, 0, 0.4159], ["Zn", "4i", 0.1291, 0, 0.8434], ["Zn", "4i", 0.3334, 0, 0.6808], ["Zn", "4i", 0.4949, 0, 0.6894]], "relaxed_in": "r²SCAN", "starting_structure": "a calculated one from the Alexandria database"}, "ground_state": {"method": "r²SCAN", "program": "our DFT code", "energy_above_hull_meV_per_atom": 49, "magnetic_order": "none"}, "notes_on_the_results": {"notes": ["Within 1.5 eV of the Fermi level the density of states, per eV and atom and averaged over about 0.1 eV, is highest (0.48) at −0.20 eV. Within 1.5 eV of the Fermi level it is lowest (0.25) at −1.35 eV.", "The rest of the states lies in shells that aren't named, such as most elements' outer s, or in no orbital, as between the atoms. At the Fermi level it is so large that the named shells are a poor description. Most metals' empty p shells aren't projected on, so their neighbours' counts and shares take in part of that weight."]}, "run_times": {"this_property": ["Our DFT code, r²SCAN single point with density of states, 2 runs (14 atoms, 9×9×9 k-mesh, 16×16×16 k-mesh for the density of states): 3.9 to 4.4 min each on 16 vCPUs (AMD EPYC).", "Of these, the runs added for the analysis of the shells (methods run: r²SCAN) used 70 vCPU-minutes.", "Of these, the runs added for the analysis of the Fermi level (methods run: r²SCAN) used 62 vCPU-minutes.", "A calculation may also rest on runs that weren't added for it."]}}